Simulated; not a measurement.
{"formula": "Nb2V4Zn3N3", "space_group": "C2/c", "property": "relaxed structure and formation energy", "method": {"name": "r²SCAN", "program": "dft", "known_error": "On compounds other than oxides and halides in our tests, it missed measured formation enthalpies by 0.06 eV per atom and volumes by 1.6% on average. Its competing phases and elements may have used any of our builds. Put on one zero, their energies agreed within 0.13 meV per atom in nine of ten, but about one magnetic run in fifty ended in another state."}, "notes": ["A learned potential took the relaxation's first steps, and DFT finished it. No distortion of lower symmetry was looked for, except any that an order of spins or orbitals brings, so the crystal may be unstable against one.", "The hull is built from a list of measured and predicted phases of these elements, in the same method. Most of those were relaxed by a learned potential and then loosely by DFT, which in a few left the potential's cell as it was.", "In our tests the cohesive energies of 22 transition metals missed by 0.4 eV per atom on average, and a compound carries its elements' errors in proportion.", "The states at the Fermi level are averaged over about 0.1 eV.", "A label such as V1 counts that element's sites, in the structure's order.", "The formation energy is relative to bcc Nb, bcc V, hcp Zn and N₂ molecules.", "Our list of phases has no other structure of this formula, so none was compared."], "structure": {"cell": {"a": 8.776, "b": 5.068, "c": 13.148, "beta": 102.88}, "sites": [["Nb", "8f", 0.043, 0.0827, 0.8811], ["V", "8f", 0.107, 0.4145, 0.0743], ["V", "8f", 0.2268, 0.4156, 0.4254], ["Zn", "4e", 0, 0.428, 0.25], ["Zn", "8f", 0.2445, 0.1608, 0.2496], ["N", "4c", 0.25, 0.25, 0], ["N", "8f", 0.0783, 0.2347, 0.4998]], "relaxed_in": "r²SCAN", "before_relaxation": {"source": "a calculated one from the Open Quantum Materials Database", "space_group": "C2/c", "cell": {"a": 8.846, "b": 5.105, "c": 13.188, "beta": 102.97}, "sites": [["Nb", "8f", 0.044, 0.0832, 0.8835], ["V", "8f", 0.1075, 0.4145, 0.0748], ["V", "8f", 0.2265, 0.4157, 0.425], ["Zn", "4e", 0, 0.4339, 0.25], ["Zn", "8f", 0.2409, 0.1564, 0.2497], ["N", "4c", 0.25, 0.25, 0], ["N", "8f", 0.0789, 0.2368, 0.4998]]}}, "values": {"formation_energy_eV_per_atom": -0.799, "energy_above_hull_meV_per_atom": 49, "cohesive_energy_eV_per_atom": 4.99, "band_gap_eV": 0.0, "states_at_fermi_level_per_eV_per_atom": 0.49, "unenhanced_sommerfeld_coefficient_mJ_per_K2_per_mol_of_atoms": 1.15, "density_g_per_cm3": 7.31, "volume_Å3_per_atom": 11.88, "magnetic_order": "none", "dimensions_of_bonding": 3, "is_polar": false, "nearest_neighbours_Å": {"V–N": 1.93, "Nb–N": 2.21, "Zn–Zn": 2.53}, "neighbours": {"Nb": "3 N (1 at 2.21, 1 at 2.22 and 1 at 2.28 Å), 8 V at 2.96 to 3.00 Å, 6 Zn (1 at 2.98, 2 at 3.00 and 3 at 3.09 Å) and 2 Nb at 3.36 and 3.48 Å", "V1 and V2": "3 N at 1.93 to 2.02 Å, 5 V (2 at 2.54 to 2.57 and 3 at 2.92 to 2.93 Å), 3 Zn at 2.68 to 2.70 Å and 4 Nb at 2.96 to 3.00 Å", "Zn1 and Zn2": "4 Zn at 2.53 to 2.54 Å, 4 V at 2.68 to 2.70 Å and 4 Nb at 2.98 to 3.09 Å", "N1": "4 V (2 at 1.94 and 2 at 1.95 Å) and 2 Nb at 2.28 Å [NV₄Nb₂ octahedron, angles 83 to 97°]", "N2": "4 V (2 at 1.93 and 2 at 2.02 Å) and 2 Nb at 2.21 and 2.22 Å [NV₄Nb₂ octahedron, angles 79 to 103°]"}, "lowest_mixture_of_other_formulas": [{"formula": "V2N", "space_group": "P-31m", "share_of_atoms": 0.375, "formation_energy_eV_per_atom": -1.094, "structure_is_from": "the Materials Project"}, {"formula": "Nb3Zn3N", "space_group": "Fd-3m", "share_of_atoms": 0.292, "formation_energy_eV_per_atom": -0.611, "structure_is_from": "the Materials Project"}, {"formula": "VN", "space_group": "P-6m2", "share_of_atoms": 0.167, "formation_energy_eV_per_atom": -1.355, "structure_is_from": "the Materials Project"}, {"formula": "NbZn3", "space_group": "Pm-3m", "share_of_atoms": 0.167, "formation_energy_eV_per_atom": -0.203, "structure_is_from": "the Materials Project"}], "energy_above_that_mixture_meV_per_atom": 49}, "notes_on_the_results": {"notes": ["Through its 3 N, Nb shares edges with 1 Nb and 2 V, and corners with 1 Nb (Nb–N–Nb 180°) and 8 V. Through its 3 N, each V shares edges with 1 Nb and 2 V, and corners with 4 Nb and 5 V (V–N–V 96 to 180°). That count leaves out Zn.", "No lower state came from starting with parallel or opposed spins."]}, "run_times": {"relaxation_and_ground_state": ["The learned potential PET-OMat, first guess at the structure, which DFT may not use (24 atoms): 7 s on 4 vCPUs (Intel Xeon).", "r²SCAN single point (24 atoms, 36 k-points, spin-polarised): 29 s on 4 vCPUs (Intel Xeon).", "r²SCAN single point, 10 runs: from 12 s (24 atoms, 120 k-points, light settings) to 69 s (48 atoms, 60 k-points, spin-polarised, light settings) on 16 vCPUs (Intel Xeon), summing to 4.6 min.", "r²SCAN relaxation (24 atoms, 144 k-points, 6 steps): 22 s on 16 vCPUs (Intel Xeon).", "r²SCAN single point with band energies (24 atoms, 160 k-points, bands at 219 k-points): 59 s on 16 vCPUs (Intel Xeon).", "Together these used 98 vCPU-minutes."]}}